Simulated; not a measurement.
{"material": "amorphous SiO₂/largely crystalline HfO₂ with an oxide layer of 50% Be and 50% Zr", "family": "dipole layers between amorphous silica and largely crystalline hafnia", "design": {"dopant": "Zr", "codopant": "Be", "share": 50}, "added_cations_1e14_per_cm2": {"Be": 3.63, "Zr": 3.63}, "method": "Learned potentials made this structure. NEP89 quenched the two films, and PET-MAD relaxed them, and then, with every mass set to 25 u, melted the middle of the stack at 5000 K, held it at 3200 K for 4.5 ps, cooled it to 1400 K in 9 ps and then to 100 K, and relaxed it. r²SCAN at 500 eV (PAW, Γ point, dipole correction) then relaxed it for up to 12 steps, towards 0.12 eV/Å. Atoms tagged 0 stayed where the potentials put them, and those tagged 2 moved as one body. The undoped stacks' and crystalline oxides' values were calculated beforehand in the DFT code, with the same PAW files. A threshold shift is the vacuum step of a blank, which is the same stack with a layer of HfO₂, less this stack's.", "check_against_measurements": "This method missed its check: for six elements, differences between mean shifts were 0.32 V off, where 0.25 was allowed and predicting no change gives 0.44. That supports a large change's direction, and not its size. The other quantities are unchecked. No measured shift was compared for Be. No measured shift was compared for Zr.", "limits": "There is no silicon channel, gate metal or fixed charge, and the layer was put at the interface by hand. The potentials have no explicit long-range electrostatics. PET-MAD's energies favour large dipoles more than r²SCAN's do, so it probably exaggerates differences between layers. The slab's free faces can set its gap. The melt's height is fixed by an assumed volume for each oxide, which the added thickness mostly repeats.", "note": "This is one small glass. Its step scatters from glass to glass by 0.6 to 1.2 V, depending on the layer, so only the mean of many is a prediction. A state's shares are as the DFT code divides it among the atoms, and another division would give other shares.", "zero_of_the_shifts": "The blank only adds HfO₂ to HfO₂, which should shift nothing, yet its vacuum step lies 0.26 ± 0.05 V from that of the stack with no layer, for an unknown cause. So the zero of these shifts is unsure by about that much, and those from the blank were mostly more negative than the measured ones.", "threshold_shift_of_all_cells_V": {"mean": 0.034, "standard_error": 0.067, "cells": 128, "mean_from_the_stack_with_no_layer": 0.299}, "r2SCAN": {"vacuum_step_hafnia_less_silica_eV": -0.944, "slab_gap_eV": 4.508, "highest_filled_state_shares": {"O": 0.93, "Si": 0.0, "Hf": 0.05, "Be": 0.01, "Zr": 0.01}, "lowest_empty_state_shares": {"O": 0.4, "Si": 0.0, "Hf": 0.59, "Be": 0.0, "Zr": 0.01}, "threshold_shift_V": -0.549, "largest_force_left_eV_per_angstrom": 0.11, "dopants": {"Be": {"effective_coordination_number": 3.01, "oxygen_bond_angstrom": 1.556, "share_of_its_oxygens_on_Si": 0.18, "share_of_its_oxygens_on_Hf": 0.73}, "Zr": {"effective_coordination_number": 4.68, "oxygen_bond_angstrom": 2.049, "share_of_its_oxygens_on_Si": 0.2, "share_of_its_oxygens_on_Hf": 0.6}}, "Si_O_Si_bridges": 44, "oxygens_on_one_Si": 8, "O_O_bonds": 0}, "HSE06_on_that_structure": {"vacuum_step_hafnia_less_silica_eV": -1.027, "slab_gap_eV": 5.571}, "structure_from_the_learned_potentials": {"cell_angstrom": [10.5, 10.5, 29.0], "elements": "O Si Si O O Si Si O O Si O O Si O O O O O Si O O O O O O O O O Si O O Si O O O Si Si O O O Si O O O Si O O Si O O Si Si Si O Si O O O O Si O O Si Si Si O Si Si O O O O Hf Hf O Hf Hf O O O Hf Hf O O O O O O O O O O Hf O O O Hf Hf Hf O O O O O O Hf O Hf O O O O O O O O O Hf Hf Hf O O O Hf O O O Hf O O Hf Hf Hf O O Hf O O Hf O O Hf O Hf Be Zr Be O O O O Be Zr O Zr O O Zr Be O O O O O", "tags": "10001011111010010011000010101010111011110000100001011100011010100010011012111211221212221212222112122111222112121122222121111112121121222211112211111111111111111111", "positions_angstrom": [[10.286, 0.091, 10.242], [2.773, 7.508, 6.377], [5.548, 6.995, 7.182], [3.584, 1.217, 8.122], [2.727, 1.215, 10.744], [3.217, 6.475, 8.888], [10.154, 5.09, 10.926], [2.058, 2.58, 13.032], [4.786, 10.278, 10.137], [6.254, 10.031, 10.822], [8.267, 2.012, 10.095], [2.497, 7.604, 7.977], [2.526, 1.174, 12.366], [8.548, 8.969, 6.22], [0.393, 4.509, 6.956], [10.105, 8.79, 12.13], [6.854, 7.806, 7.693], [10.115, 5.268, 9.319], [3.984, 1.138, 9.716], [7.985, 7.017, 17.57], [9.142, 8.653, 8.79], [6.147, 5.694, 6.42], [2.276, 0.732, 5.99], [8.913, 0.657, 7.757], [0.479, 6.301, 11.714], [10.33, 0.14, 5.612], [1.177, 0.28, 12.565], [8.212, 4.478, 7.663], [10.316, 10.375, 11.844], [4.796, 1.503, 5.84], [0.166, 3.648, 11.334], [2.027, 4.667, 6.91], [3.01, 6.821, 10.443], [9.125, 0.806, 12.499], [4.902, 2.405, 10.154], [0.05, 9.358, 9.21], [5.49, 3.861, 9.861], [3.791, 0.653, 13.206], [6.608, 0.784, 11.85], [2.047, 8.164, 12.6], [6.69, 4.342, 7.12], [7.545, 0.778, 5.496], [4.416, 7.71, 6.225], [2.776, 3.269, 6.5], [7.933, 1.688, 11.69], [5.593, 3.934, 8.263], [2.401, 5.958, 5.942], [9.656, 5.201, 7.772], [9.346, 6.672, 7.161], [7.858, 3.036, 12.564], [8.824, 0.057, 6.225], [3.756, 5.888, 11.547], [0.848, 7.858, 11.566], [0.98, 8.321, 10.034], [1.202, 10.078, 6.317], [2.55, 5.073, 8.398], [4.798, 6.534, 8.542], [8.727, 5.433, 11.625], [4.706, 5.03, 10.603], [6.364, 1.635, 6.253], [6.941, 4.113, 10.462], [6.475, 1.238, 7.835], [7.46, 4.49, 11.943], [3.366, 1.736, 6.607], [7.773, 1.135, 8.819], [0.888, 9.844, 7.908], [3.068, 7.536, 13.704], [8.456, 7.984, 7.485], [6.737, 3.186, 6.008], [9.782, 1.969, 14.926], [7.322, 10.262, 9.632], [1.851, 8.677, 5.724], [2.777, 0.577, 18.112], [4.482, 2.15, 23.078], [1.076, 5.08, 18.056], [8.131, 3.322, 19.369], [1.043, 8.501, 19.401], [2.731, 1.002, 23.502], [9.063, 3.887, 17.666], [6.289, 9.829, 19.746], [2.729, 10.067, 21.975], [6.235, 10.066, 21.973], [9.605, 5.109, 15.745], [4.482, 3.403, 21.496], [3.655, 8.594, 14.712], [6.234, 8.693, 23.443], [9.732, 8.692, 23.454], [7.993, 8.655, 21.491], [7.768, 1.607, 18.299], [2.73, 6.254, 23.503], [10.251, 7.412, 16.176], [4.482, 0.678, 21.687], [9.73, 4.812, 21.979], [7.982, 5.931, 21.683], [6.233, 1.001, 23.501], [2.65, 4.643, 19.948], [7.881, 8.246, 19.271], [4.482, 7.4, 23.075], [4.464, 8.349, 19.404], [0.974, 8.654, 21.491], [7.984, 3.405, 21.494], [9.696, 9.806, 19.869], [8.722, 7.185, 13.937], [4.347, 4.266, 15.167], [0.981, 0.682, 21.686], [2.729, 4.814, 21.981], [4.481, 5.928, 21.688], [0.867, 3.4, 19.327], [2.694, 7.231, 18.99], [6.234, 3.442, 23.449], [9.788, 2.054, 19.797], [7.984, 0.681, 21.683], [4.395, 9.637, 17.849], [9.91, 7.35, 19.215], [0.981, 3.403, 21.499], [2.728, 8.694, 23.443], [6.232, 6.253, 23.502], [7.984, 2.148, 23.077], [6.232, 4.815, 21.978], [4.339, 3.453, 19.327], [4.483, 8.653, 21.491], [6.256, 4.106, 19.719], [2.772, 9.776, 19.874], [4.253, 10.449, 15.019], [6.107, 7.301, 19.427], [0.558, 2.039, 17.637], [9.659, 4.691, 19.891], [7.984, 7.4, 23.074], [5.964, 0.34, 15.906], [9.728, 3.44, 23.453], [9.663, 0.638, 18.366], [2.744, 4.282, 14.137], [0.978, 7.401, 23.076], [3.815, 4.724, 17.854], [9.729, 6.249, 23.504], [9.732, 10.062, 21.977], [9.732, 0.997, 23.504], [0.98, 5.929, 21.688], [6.197, 0.365, 17.866], [6.513, 8.11, 14.875], [2.559, 2.191, 19.316], [9.675, 5.886, 17.722], [2.732, 3.443, 23.454], [0.981, 2.148, 23.081], [3.561, 4.148, 16.464], [10.458, 6.308, 14.463], [9.251, 0.734, 14.334], [4.315, 6.897, 12.76], [0.979, 9.962, 18.01], [8.991, 9.926, 14.956], [2.792, 4.869, 12.229], [0.761, 3.425, 12.684], [0.074, 3.306, 16.009], [2.091, 3.673, 15.99], [6.821, 7.351, 13.155], [4.828, 1.77, 18.326], [2.197, 6.372, 14.457], [8.331, 8.353, 15.834], [2.562, 5.58, 18.605], [0.554, 4.341, 13.926], [6.448, 8.656, 11.638], [2.969, 0.794, 16.163], [6.519, 5.378, 12.866], [8.088, 9.61, 17.692]]}, "structure_after_r2SCAN": {"cell_angstrom": [10.5, 10.5, 29.0], "elements": "O Si Si O O Si Si O O Si O O Si O O O O O Si O O O O O O O O O Si O O Si O O O Si Si O O O Si O O O Si O O Si O O Si Si Si O Si O O O O Si O O Si Si Si O Si Si O O O O Hf Hf O Hf Hf O O O Hf Hf O O O O O O O O O O Hf O O O Hf Hf Hf O O O O O O Hf O Hf O O O O O O O O O Hf Hf Hf O O O Hf O O O Hf O O Hf Hf Hf O O Hf O O Hf O O Hf O Hf Be Zr Be O O O O Be Zr O Zr O O Zr Be O O O O O", "tags": "10001011111010010011000010101010111011110000100001011100011010100010011012111211221212221212222112122111222112121122222121111112121121222211112211111111111111111111", "positions_angstrom": [[10.236, 0.086, 10.229], [2.773, 7.508, 6.377], [5.548, 6.995, 7.182], [3.584, 1.217, 8.122], [2.632, 1.217, 10.737], [3.217, 6.475, 8.888], [10.076, 5.073, 10.92], [1.841, 2.55, 13.022], [4.723, 10.298, 10.116], [6.186, 10.06, 10.8], [8.24, 2.024, 10.088], [2.497, 7.604, 7.977], [2.373, 1.166, 12.352], [8.548, 8.969, 6.22], [0.393, 4.509, 6.956], [9.99, 8.751, 12.093], [6.854, 7.806, 7.693], [10.115, 5.268, 9.319], [3.909, 1.151, 9.727], [7.594, 7.0, 17.495], [9.142, 8.653, 8.79], [6.147, 5.694, 6.42], [2.276, 0.732, 5.99], [8.913, 0.657, 7.757], [0.402, 6.282, 11.694], [10.33, 0.14, 5.612], [1.055, 0.235, 12.551], [8.212, 4.478, 7.663], [10.201, 10.338, 11.824], [4.796, 1.503, 5.84], [0.02, 3.604, 11.31], [2.027, 4.667, 6.91], [2.974, 6.811, 10.44], [9.008, 0.766, 12.476], [4.804, 2.43, 10.16], [0.05, 9.358, 9.21], [5.43, 3.864, 9.857], [3.616, 0.634, 13.214], [6.513, 0.829, 11.812], [1.955, 8.167, 12.568], [6.69, 4.342, 7.12], [7.545, 0.778, 5.496], [4.416, 7.71, 6.225], [2.776, 3.269, 6.5], [7.857, 1.702, 11.672], [5.593, 3.934, 8.263], [2.401, 5.958, 5.942], [9.656, 5.201, 7.772], [9.346, 6.672, 7.161], [7.797, 3.04, 12.561], [8.824, 0.057, 6.225], [3.657, 5.844, 11.551], [0.758, 7.838, 11.552], [0.954, 8.314, 10.036], [1.202, 10.078, 6.317], [2.55, 5.073, 8.398], [4.798, 6.534, 8.542], [8.646, 5.435, 11.604], [4.647, 5.032, 10.603], [6.364, 1.635, 6.253], [6.882, 4.09, 10.461], [6.475, 1.238, 7.835], [7.385, 4.49, 11.94], [3.366, 1.736, 6.607], [7.773, 1.135, 8.819], [0.888, 9.844, 7.908], [2.881, 7.491, 13.713], [8.456, 7.984, 7.485], [6.737, 3.186, 6.008], [9.536, 1.953, 14.876], [7.296, 10.268, 9.64], [1.851, 8.677, 5.724], [2.285, 0.588, 18.041], [4.011, 2.12, 23.007], [0.656, 5.039, 17.976], [7.686, 3.303, 19.294], [0.596, 8.475, 19.331], [2.26, 0.971, 23.431], [8.686, 3.82, 17.596], [5.816, 9.804, 19.678], [2.258, 10.037, 21.904], [5.763, 10.036, 21.902], [9.265, 5.077, 15.685], [4.011, 3.373, 21.425], [3.417, 8.53, 14.763], [5.763, 8.663, 23.372], [9.261, 8.662, 23.383], [7.522, 8.625, 21.42], [7.316, 1.59, 18.267], [2.258, 6.224, 23.432], [9.931, 7.374, 16.172], [4.011, 0.648, 21.616], [9.258, 4.782, 21.908], [7.51, 5.901, 21.612], [5.762, 0.971, 23.43], [2.182, 4.629, 19.884], [7.44, 8.226, 19.204], [4.01, 7.37, 23.004], [4.014, 8.346, 19.316], [0.502, 8.624, 21.42], [7.513, 3.375, 21.423], [9.23, 9.792, 19.795], [8.466, 7.2, 13.896], [4.063, 4.3, 15.171], [0.51, 0.652, 21.615], [2.257, 4.784, 21.91], [4.009, 5.898, 21.617], [0.43, 3.378, 19.279], [2.237, 7.215, 18.921], [5.762, 3.412, 23.378], [9.339, 2.042, 19.733], [7.513, 0.651, 21.612], [3.938, 9.639, 17.754], [9.472, 7.329, 19.157], [0.509, 3.373, 21.428], [2.256, 8.664, 23.372], [5.76, 6.223, 23.431], [7.513, 2.118, 23.006], [5.76, 4.784, 21.907], [3.895, 3.44, 19.276], [4.012, 8.623, 21.42], [5.808, 4.086, 19.662], [2.31, 9.765, 19.79], [3.898, 10.422, 15.058], [5.656, 7.298, 19.319], [0.197, 1.995, 17.609], [9.195, 4.686, 19.807], [7.512, 7.37, 23.003], [5.6, 0.37, 15.878], [9.256, 3.41, 23.382], [9.219, 0.623, 18.307], [2.484, 4.27, 14.113], [0.507, 7.371, 23.005], [3.411, 4.757, 17.83], [9.257, 6.219, 23.433], [9.261, 10.032, 21.906], [9.26, 0.967, 23.433], [0.508, 5.899, 21.617], [5.746, 0.369, 17.835], [6.237, 8.118, 14.845], [2.124, 2.177, 19.29], [9.255, 5.834, 17.678], [2.26, 3.413, 23.383], [0.509, 2.117, 23.01], [3.231, 4.178, 16.441], [10.172, 6.295, 14.458], [9.034, 0.7, 14.304], [4.162, 6.847, 12.806], [0.513, 9.934, 17.937], [8.716, 9.923, 14.956], [2.682, 4.813, 12.195], [0.521, 3.363, 12.691], [-0.226, 3.294, 15.986], [1.794, 3.659, 15.96], [6.572, 7.348, 13.133], [4.377, 1.772, 18.268], [1.932, 6.352, 14.404], [8.019, 8.349, 15.818], [2.13, 5.567, 18.551], [0.29, 4.329, 13.885], [6.329, 8.68, 11.617], [2.536, 0.79, 16.095], [6.403, 5.353, 12.838], [7.657, 9.597, 17.634]]}, "run_times": ["melt and quench of 2 cells with the learned potential PET-MAD, 64 runs (164 atoms): 2,131 to 5,766 s each on 4 vCPUs (AMD EPYC, Intel Xeon).", "r²SCAN relaxation, 128 runs (164 atoms): 101 to 643 s each on 16 vCPUs (AMD EPYC, Intel Xeon).", "HSE06 single point, 4 runs (164 atoms): 531 to 794 s each on 16 vCPUs (AMD EPYC, Intel Xeon)."]}